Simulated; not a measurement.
{"fragment": "MoOI", "formula": "MoOI", "face": "Mo(321)", "about": "Part of a network of reactions for the thermal atomic layer deposition of Mo on itself. The slab was cut from the crystal at rev-vdW-DF2's lattice (a = 3.149 Å), and is 8.2 Å thick, with its lowest 45% of atoms held. It has narrow (110) terraces, between close-packed steps. In rev-vdW-DF2's tests of this slab with Cl, CO and an adatom, a finer k-mesh than the energies' moved an energy of adsorption by up to 0.02 eV (0.9%), a wider cell (where the site was the same) by 0.010 eV (0.5%), and more held layers by 0.007 eV (0.4%), where the percentages are of those energies' mean size.", "method": "Plane-wave PAW DFT. rev-vdW-DF2 made the structures and vibrations, from starts that learned potentials proposed, and r²SCAN+rVV10, optB88-vdW and RPBE are single points on those structures. optB88-vdW is close kin to rev-vdW-DF2, so their agreement shows little, and RPBE has no dispersion, so it binds large fragments too weakly. A star marks what is adsorbed. Each fragment is alone in its cell on a clean face, where a film that grows is crowded and rough. Energies are electronic, with no zero-point energy unless they say so. The slab is Mo66, with its lowest 30 atoms held, in a cell of 1.11 nm² by 22.5 Å, with a dipole correction. Its k-mesh is 2×2 shifted for structures and 3×3 for energies, which are extrapolated from a Gaussian smearing of 0.2 eV. Each energy had a search for lower electronic states. rev-vdW-DF2's also tested for a magnet, and the other methods have spin only where it found one. Free molecules and solids were relaxed in rev-vdW-DF2 too, in cells and meshes of their own, and each method has one cutoff for them and the slab. Atoms count as bonded within 1.22 times the sum of their covalent radii plus 0.1 Å, and hollows of different stacking aren't told apart. Wavenumbers are with the slab held still, so by the reduced mass the stretch of a bond to one of its atoms is too low, by up to about half where that atom is much the lighter.", "search": "The learned potential PET-MAD relaxed 112 starts, which were made by docking it at random sites. It then tried 64 changes to the lowest. Another learned potential relaxed 144 more starts. DFT relaxed 4 of the proposed structures.", "known_errors": ["Against 9 binding energies of H, O and small molecules on Ru, Rh and Ir, derived from measurements, the mean absolute error was 0.33 eV (29% of the mean size) in rev-vdW-DF2, 0.49 (43%) in r²SCAN+rVV10, 0.33 (29%) in optB88-vdW and 0.29 (25%) in RPBE. In rev-vdW-DF2, all of them were too strong. RPBE's error is mostly that of NH₃ and two alkanes, which it binds too weakly or not at all. In rev-vdW-DF2, 7 differences between them of over 0.2 eV (0.61 on average) were 25% off, and 100% had the right sign. So rev-vdW-DF2 missed our pass mark (0.2 eV and 25%, with differences under 50% off and 85% right in sign). Trends between faces are barely tested. No measured case had a halogen, a precursor or a large ligand, or was on Mo or a compound.", "In all 26 whole reactions that were checked against tabulated enthalpies (of metal halides, carbonyls and RuO₄), all four methods put the way from the gaseous precursor to the film too far uphill, by a mean 1.6 to 1.9 eV a molecule (47% to 57% of the mean size). Their spread doesn't show this error, and how it's shared among the steps is unknown.", "A random 75 early fragments were searched again, about three times as hard and from another seed. In rev-vdW-DF2 that found a state over 0.1 eV lower (3% of a mean formation energy) in 6 of them, by at most 0.8 eV. The larger ones among them had had about 50 to 65 starts on PET-MAD, where later ones have 112."], "first_starts_that_became_something_else_on_PET-MAD": {"MoO* + I*": 13, "MoI* + O*": 4}, "adsorption_energy_eV": {"reaction": "MoOI(g) → MoOI*", "unpaired_electrons_in_the_gas": 3, "rev-vdW-DF2": -7.55, "r²SCAN+rVV10": -7.68, "optB88-vdW": -7.37, "RPBE": -5.96, "range": "1.72 eV, 24% of their mean size (0.31 eV without RPBE)", "signs": "agree"}, "formation_energy_eV": {"reaction": "Mo(solid) + HI(g) + H2O(g) → MoOI* + 1.5 H2(g)", "rev-vdW-DF2": -4.11, "r²SCAN+rVV10": -4.45, "optB88-vdW": -4.22, "RPBE": -3.26, "range": "1.19 eV, 30% of their mean size (0.34 eV without RPBE)", "signs": "agree"}, "desorption": {"about": "Whole, by detailed balance with an ideal gas, assuming that every collision sticks with no barrier, on 15 sites a nm². It may react sooner. The adsorbate's atoms vibrate harmonically on a rigid slab, with imaginary modes and those under 50 cm⁻¹ raised to that, which understates the entropy of what is loosely bound.", "°C": [200, 300, 400], "rev-vdW-DF2_zero_point_change_on_adsorbing_eV": 0.03, "free_energy_of_adsorption_at_10_Pa_eV": {"rev-vdW-DF2": [-6.07, -5.77, -5.48], "r²SCAN+rVV10": [-6.2, -5.91, -5.62], "optB88-vdW": [-5.89, -5.6, -5.3], "RPBE": [-4.48, -4.19, -3.9]}, "log10_rate_constant_per_s": {"rev-vdW-DF2": [-60.9, -47.1, -37.4], "r²SCAN+rVV10": [-62.4, -48.3, -38.4], "optB88-vdW": [-59.0, -45.5, -36.1], "RPBE": [-44.1, -33.2, -25.5], "range": [18.3, 15.1, 12.9], "range_without_RPBE": [3.4, 2.8, 2.3]}}, "in_rev-vdW-DF2": {"bonded": "Mo to 6 Mo; I to 3 Mo; O to 2 Mo", "bonds_to_the_slab_Å": {"Mo1–Mo(s)": [2.45, 2.59, 2.74, 2.92, 3.09, 3.09], "I2–Mo(s)": [2.93, 2.95, 3.0], "O3–Mo(s)": [2.03, 2.06]}, "own_bonds_Å": {"Mo1–I2": 3.04, "Mo1–O3": 2.06}, "bader_charge_e": -1.13, "bader_charges_e": {"Mo1": 0.41, "I2": -0.43, "O3": -1.1}, "work_function_eV": {"clean": 4.45, "with_it": 4.39}, "d_band_centre_of_the_bonded_atoms_when_clean_eV": -0.18, "largest_move_of_a_slab_atom_Å": 0.12, "wavenumbers_cm-1": "44 57 95 104 131 183 318 358 485", "poses_and_their_eV_above_it_on_the_structures_mesh": [["Mo to 6 Mo; I to 3 Mo; O to 2 Mo", 0.0], ["Mo to 6 Mo; I to 3 Mo; O to 2 Mo", 0.19], ["Mo to 5 Mo; I to 3 Mo; O to 2 Mo", 0.56]], "structure_Å": "Mo1 0.00 0.00 0.75; I2 0.95 2.56 2.08; O3 -1.45 -1.28 1.44; Mo(s) 1.12 -1.91 -1.39; Mo(s) -0.90 -0.03 -1.53; Mo(s) 0.01 2.34 -0.69; Mo(s) 2.09 0.47 -0.71; Mo(s) -0.86 -2.70 0.07; Mo(s) -2.91 -0.81 0.11; Mo(s) 1.01 4.76 0.04; Mo(s) 3.05 2.83 0.02"}, "run_times": ["a search for a fragment's poses with the learned potential PET-MAD (69 atoms): 559 s on 16 vCPUs (Intel Xeon).", "relaxations with a learned potential, and not DFT (69 atoms): 18 s on one shared H100.", "rev-vdW-DF2 relaxation of a slab, 5 runs (66 to 69 atoms): 29 to 398 s each on 16 vCPUs (AMD EPYC, Intel Xeon).", "rev-vdW-DF2 single point on a slab, with a search for lower electronic states, 3 runs (66 to 69 atoms): 15 to 567 s each on 16 vCPUs (AMD EPYC, Intel Xeon).", "r²SCAN+rVV10 single point on a slab, with a search for lower electronic states, 2 runs (66 to 69 atoms): 109 to 242 s each on 16 vCPUs (AMD EPYC, Intel Xeon).", "optB88-vdW single point on a slab, with a search for lower electronic states, 2 runs (66 to 69 atoms): 31 to 43 s each on 16 vCPUs (AMD EPYC).", "RPBE single point on a slab, with a search for lower electronic states, 2 runs (66 to 69 atoms): 29 to 32 s each on 16 vCPUs (AMD EPYC).", "rev-vdW-DF2 force constants of an adsorbate by finite differences in the DFT code (69 atoms): 181 s on 16 vCPUs (AMD EPYC)."]}